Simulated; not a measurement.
{"formula": "MgAl2", "space_group": "I4_1/amd", "property": "surface energy and work function", "of": {"face": "(1 0 3)", "termination": "MgAl2, with MgAl2 at 0.93 Å beneath it as cut", "pattern": "2 of 2 that end so"}, "method": {"name": "r²SCAN on a slab", "program": "dft", "known_error": "In our r²SCAN tests, work functions were 0.2 eV too low on average and up to 0.7 (37 faces of 16 crystals), and five elements' mean surface energies within 21% of measurement; compounds' are untested."}, "notes": ["The surface stress is rough: in our test on one face of a metal, it went from 0.8 to 1.9 N/m with the mesh and the thickness.", "The cut breaks 24.2 Mg–Al (2.90 to 2.99 Å), 22.5 Al–Al (2.90 to 2.99 Å) and 5.2 Mg–Mg (2.99 Å) bonds per nm², for the two new faces together.", "The slab is bare and stoichiometric. A learned potential (PET-OMat) chose its cut and starting positions, from which r²SCAN relaxed it. A reconstruction may have been missed, and no other thickness was tried.", "The remaining notes are on the crystal's structure and ground state.", "A real form can lie above another if it is made at high pressure or temperature. DFT can also misrank two forms, as r²SCAN puts rutile above anatase, and hcp Co above bcc."], "caution": "The crystal's structure or ground state is in some doubt; see the notes after the results.", "values": {"surface_energy_J_per_m2": 1.01, "work_function_eV": 3.88, "tensile_surface_stress_averaged_over_directions_N_per_m": 0.9, "outer_atoms_move_out_from_slab_middle_A": {"Mg": -0.05, "Al": -0.2}}, "structure": {"origin_choice": 2, "cell": {"a": 4.142, "c": 24.957}, "sites": [["Mg", "8e", 0, 0.25, 0.2932], ["Al", "8e", 0, 0.25, 0.1255], ["Al", "8e", 0, 0.25, 0.7931]], "relaxed_in": "r²SCAN", "starting_structure": "a calculated one from the Materials Project", "slab": {"atoms": 36, "thickness_A": 11.1, "surface_cell": {"a": 4.14, "b": 14.09, "gamma": 98.5}}}, "ground_state": {"method": "r²SCAN", "program": "dft", "energy_above_hull_meV_per_atom": 35, "magnetic_order": "none"}, "notes_on_the_results": {"notes": ["Another cut of this face gives 0.97 J/m².", "The remaining notes are on the crystal's structure and ground state.", "The crystal lies 35 meV per atom above another structure of this formula, one from the Materials Project in space group P6_3/mmc."]}, "run_times": {"this_property": ["The learned potential PET-OMat, first guess at the structure, which DFT may not use (12 atoms): 11 s on 4 vCPUs (AMD EPYC).", "The learned potential PET-OMat, screening and relaxations of candidate slabs, 3 runs (at most 112 atoms): from 61 s (1 face) to 3.5 min (14 faces) on 16 vCPUs, summing to 6.0 min.", "r²SCAN relaxation in a fixed cell, 5 runs (cell with vacuum): from 11 s (12 atoms, 81 k-points, 4 steps) to 40 s (36 atoms, 27 k-points, 4 steps) on 16 vCPUs (AMD EPYC), summing to 2.1 min.", "r²SCAN single point (12 atoms, 196 k-points, cell with vacuum): 29 s on 4 vCPUs (AMD EPYC).", "r²SCAN single point, 7 runs: from 22 s (12 atoms, 1,176 k-points) to 73 s (36 atoms, 56 k-points, cell with vacuum) on 16 vCPUs (AMD EPYC), summing to 4.8 min.", "Together these used 3.5 vCPU-hours.", "These runs were for 5 cuts of its faces together."]}}